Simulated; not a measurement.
{"formula": "Rh3Ir", "space_group": "I4/mmm", "property": "band gap", "method": {"name": "HSE06, without phonons or spin–orbit coupling", "program": "dft", "known_error": "In our tests HSE06 closed several narrow gaps, of up to 0.3 eV, and an optical one of 0.75 eV. A zero can also be false where the real crystal has a lower symmetry."}, "values": {"band_gap_eV": 0.0, "band_gap_with_spin_orbit_eV": null}, "structure": {"cell": {"a": 3.809, "c": 7.622}, "sites": [["Rh", "2a", 0, 0, 0], ["Rh", "4d", 0, 0.5, 0.25], ["Ir", "2b", 0, 0, 0.5]], "relaxed_in": "r²SCAN", "starting_structure": "a calculated one from the Materials Project"}, "ground_state": {"method": "r²SCAN", "program": "dft", "energy_above_hull_meV_per_atom": 3, "band_gap_eV": 0.0, "band_gap_with_spin_orbit_eV": 0.0, "magnetic_order": "none"}, "notes_on_the_results": {"notes": ["HSE06 with spin–orbit coupling wasn't run, since so plain a metal would have no gap with it either."]}, "run_times": {"this_property": ["HSE06 single point with band energies (4 atoms, 245 k-points, bands at 8 k-points): 14 min on 16 vCPUs (AMD EPYC)."]}}